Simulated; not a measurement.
{"formula": "Pd5RhTe12", "space_group": "C2/m", "property": "relaxed structure and formation energy", "method": {"name": "r²SCAN+rVV10", "program": "dft", "known_error": "On layered crystals in our tests, it missed measured formation enthalpies by 0.08 eV per atom and volumes by 1.9% on average. Its competing phases and elements may have used any of our builds. Put on one zero, their energies agreed within 0.13 meV per atom in nine of ten, but about one magnetic run in fifty ended in another state."}, "notes": ["The values with spin–orbit coupling rest on a further run, with no atom moved. All the others leave it out.", "The hull is built from a list of measured and predicted phases of these elements, in the same method. Most of those were relaxed by a learned potential and then loosely by DFT, which in a few left the potential's cell as it was.", "In our tests the cohesive energies of 22 transition metals missed by 0.4 eV per atom on average, and a compound carries its elements' errors in proportion.", "The states at the Fermi level are averaged over about 0.1 eV.", "A label such as Pd1 counts that element's sites, in the structure's order.", "The formation energy is relative to fcc Pd (ferromagnetic in r²SCAN+rVV10, unlike the real metal; the moments lower that metal by about 10 meV per Pd atom), fcc Rh and trigonal Te.", "Our list of phases has no other structure of this formula, so none was compared."], "values": {"formation_energy_eV_per_atom": -0.341, "energy_above_hull_meV_per_atom": 30, "cohesive_energy_eV_per_atom": 3.57, "band_gap_eV": 0.0, "states_at_fermi_level_per_eV_per_atom": 0.39, "unenhanced_sommerfeld_coefficient_mJ_per_K2_per_mol_of_atoms": 0.92, "density_g_per_cm3": 7.83, "volume_Å3_per_atom": 25.51, "magnetic_order": "none", "formation_energy_with_spin_orbit_eV_per_atom": -0.339, "band_gap_with_spin_orbit_eV": 0.0, "states_at_fermi_level_with_spin_orbit_per_eV_per_atom": 0.39, "dimensions_of_bonding": 2, "is_polar": false, "nearest_neighbours_Å": {"Rh–Te": 2.65, "Pd–Te": 2.69}, "neighbours": {"Pd1, Pd2 and Pd3": "6 Te at 2.69 to 2.70 Å [PdTe₆ octahedron, angles 82 to 97°]", "Rh": "6 Te at 2.65 Å [RhTe₆ octahedron, angles 84 to 96°]", "Te1 and Te3": "1 Rh at 2.65 Å and 2 Pd at 2.69 Å", "Te2 and Te4": "3 Pd at 2.69 to 2.70 Å"}, "shortest_distances_of_other_pairs_Å": {"Pd–Pd": 4.0}, "lowest_mixture_of_other_formulas": [{"formula": "PdTe2", "space_group": "P-3m1", "share_of_atoms": 0.833, "formation_energy_eV_per_atom": -0.349, "structure_is_from": "the Materials Project"}, {"formula": "RhTe2", "space_group": "C2/m", "share_of_atoms": 0.167, "formation_energy_eV_per_atom": -0.479, "structure_is_by_analogy": true}], "energy_above_that_mixture_meV_per_atom": 30}, "structure": {"cell": {"a": 6.931, "b": 12.007, "c": 11.266, "beta": 101.6}, "sites": [["Pd", "2a", 0, 0, 0], ["Pd", "4g", 0, 0.3336, 0], ["Pd", "4h", 0, 0.1666, 0.5], ["Rh", "2d", 0, 0.5, 0.5], ["Te", "4i", 0.1317, 0, 0.3774], ["Te", "4i", 0.2925, 0, 0.8732], ["Te", "8j", 0.1242, 0.3359, 0.3775], ["Te", "8j", 0.2081, 0.1663, 0.126]], "relaxed_in": "r²SCAN+rVV10", "before_relaxation": {"source": "a calculated one from the Alexandria database", "space_group": "C2/m", "cell": {"a": 7.116, "b": 12.133, "c": 11.031, "beta": 90.21}, "sites": [["Pd", "2a", 0, 0, 0], ["Pd", "4g", 0, 0.3335, 0], ["Pd", "4h", 0, 0.1661, 0.5], ["Rh", "2d", 0, 0.5, 0.5], ["Te", "4i", 0.1768, 0, 0.3758], ["Te", "4i", 0.3261, 0, 0.8745], ["Te", "8j", 0.17, 0.3367, 0.3791], ["Te", "8j", 0.1736, 0.1655, 0.1237]]}}, "notes_on_the_results": {"notes": ["DFT reaches this structure both by itself and after a learned potential has taken the relaxation's first steps. No distortion of lower symmetry was looked for, except any that an order of spins or orbitals brings, so the crystal may be unstable against one.", "Through their 6 Te, Pd1 and Pd2 each share edges with 6 Pd. Through its 6 Te, Pd3 shares edges with 3 Pd and 3 Rh. Through its 6 Te, Rh shares edges with 6 Pd.", "The strongest bonds, judged by their lengths, form layers, and the shortest contact between those is Te–Te at 3.58 Å.", "The RhTe₂ in the mixture lies 24 meV per atom below a measured form, which is in space group Pa-3 (COD 4124648).", "No lower state came from starting with parallel or opposed spins."]}, "run_times": {"relaxation_and_ground_state": ["The learned potential PET-MAD, first guess at the structure, which DFT may not use (18 atoms): 11 s on 4 vCPUs (Intel Xeon).", "r²SCAN+rVV10 single point, 12 runs: from 9 s (18 atoms, 75 k-points, light settings) to 74 s (18 atoms, 75 k-points, spin-polarised, light settings) on 16 vCPUs (Intel Xeon), summing to 5.3 min.", "r²SCAN+rVV10 relaxation, 4 runs (18 atoms): from 20 s (45 k-points, 5 steps) to 2.2 min (192 k-points, 5 steps) on 16 vCPUs (Intel Xeon), summing to 3.6 min.", "r²SCAN+rVV10 single point with band energies (18 atoms, 120 k-points, bands at 160 k-points): 48 s on 16 vCPUs (Intel Xeon).", "r²SCAN+rVV10 single point with density of states (18 atoms, 45 k-points, 360-point k-mesh for the density of states): 24 s on 16 vCPUs (Intel Xeon).", "r²SCAN+rVV10+SOC single point with density of states (18 atoms, 45 k-points, 360-point k-mesh for the density of states): 3.4 min on 16 vCPUs (Intel Xeon).", "Together these used 3.6 vCPU-hours."]}}